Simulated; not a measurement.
{"formula": "YSc2MgC", "space_group": "P4/mmm", "property": "plasma frequency and Fermi velocity", "method": {"name": "r²SCAN", "program": "The DFT code and BoltzTraP2 26.3.1", "known_error": "In our tests on 28 metals, its plasma frequencies missed the measured ones by 13% in the median and were mostly too high, most of all in the magnets Fe and FeSn, at 1.7 and 2.6 times the measured."}, "notes": ["BoltzTraP2 interpolated the bands from 180 irreducible k-points. The sums over the Fermi surface are at 300 K, without spin–orbit coupling. The plasma frequency is Drude's, unscreened. All electrons are taken to have one mean free path λ, which isn't calculated. Correlations that make electrons heavier are left out."], "structure": {"cell": {"a": 4.597, "c": 5.037}, "sites": [["Y", "1a", 0, 0, 0], ["Sc", "2e", 0, 0.5, 0.5], ["Mg", "1c", 0.5, 0.5, 0], ["C", "1b", 0, 0, 0.5]], "relaxed_in": "r²SCAN", "starting_structure": "a calculated one from the Alexandria database"}, "values": {"plasma_frequency_eV": 2.37, "rms_fermi_velocity_1e5_m_per_s": 2.67, "resistivity_times_mean_free_path_1e-16_ohm_m2": 24.6, "lowest_plasma_frequency_eV": 1.53, "highest_plasma_frequency_eV": 2.7, "resistivity_times_mean_free_path_along_best_axis_1e-16_ohm_m2": 19.2, "resistivity_times_mean_free_path_along_worst_axis_1e-16_ohm_m2": 55.8}, "ground_state": {"method": "r²SCAN", "program": "dft", "energy_above_hull_meV_per_atom": 35, "magnetic_order": "none"}, "notes_on_the_results": {"notes": ["The plasma frequency is 2.70 eV in the ab plane and 1.53 along c, with a root mean square of 2.37. On their own k-mesh, these sums have 0.64 states per eV and atom at the Fermi level.", "The resistivity times λ is 19.2 × 10⁻¹⁶ Ω m² in the ab plane and 55.8 along c, with a harmonic mean of 24.6."]}, "run_times": {"this_property": ["r²SCAN single point with band energies, 3 runs (5 atoms, 400 k-points): from 8 s (bands at 80 k-points) to 14 s (bands at 320 k-points) on 4 vCPUs (AMD EPYC), summing to 34 s.", "BoltzTraP2, band interpolation and Boltzmann transport, 2 runs (5 atoms, 5 bands): 2 s (80 irreducible k-points) and 3 s (180 irreducible k-points) on 4 vCPUs (AMD EPYC).", "Together these used 2.6 vCPU-minutes."]}}